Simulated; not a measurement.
{"material": "amorphous Ni₆₃Ta₃₇", "family": "amorphous metals", "design": {"base": "Ni", "second": "Ta", "second_percent": 37, "third": null, "third_percent": 0, "fourth": null, "fourth_percent": 0}, "nominal_atomic_percent": {"Ni": 63.0, "Ta": 37.0}, "method": "One cell of this glass, which learned potentials quenched from the melt and DFT then relaxed. One cell's values scatter about the glass's. So fast a quench leaves more disorder than a real glass has, and the composition may really crystallise or unmix. VASP then calculated the cells in r²SCAN at one k-point, without spin. A cell counts as relaxed if no force is over 0.15 eV/Å. For the moduli, our DFT code relaxed the atoms of this cell further, to a tolerance of 0.01 eV/Å, in r²SCAN at one k-point, at VASP's volume and with spin treated as in VASP. No atom moved by more than 0.02 Å. Our DFT code then relaxed the atoms again under each of six strains, at ±1%. A cell gives no moduli if an atom then moves by over 0.15 Å. One k-point is coarse for a metal, so a finer mesh could move the moduli either way. The moduli are Voigt's averages, an upper bound. Neighbours are counted within the mean of their solid-angle shells, and their means are over the atoms. The mean bond length averages each kind of bond's median. The formation energy is from the elements' crystals and molecules, whose runs had their own cutoff and k-meshes, with no correction.", "check_against_measurements": {"summary": "Against measurements on amorphous metals, this method's mean error, and its root-mean-square error in a change, were: density 3% high and 9% (31 cases); Young's modulus 9% low and 17% (58 cases, and 2 with no value). Over amorphous materials of all sorts, they were 1% high and 2% for 50 bond lengths, and 1% high and 13% for 53 coordination numbers. No formation energy or thermal conductivity was compared. Magnetisations were compared almost only for alloys rich in Fe, Co and Ni. The spins start parallel, so a dilute alloy can keep a moment here and really be no ferromagnet, as Co₄₅Y₅₅ did, with 0.12 T. Moduli for which DFT relaxed the atoms under strain, as here, weren't compared with measurements. In those that were, a learned potential proposed how the atoms shift, which relaxes them less fully, and so gives stiffer values. So this record's method is probably further below measured moduli, on average, than that comparison shows.", "properties": {"density": {"bar": "missed, with an error in a change of 9%, against a bar of 5.5% and 80% for predicting no change", "least_change_taken_as_resolved": "10%"}, "Young's modulus": {"bar": "unchecked", "least_change_taken_as_resolved": "22%"}}}, "atoms_in_the_cell": {"Ni": 64, "Ta": 38}, "density_g_per_cm3": 13.033, "youngs_modulus_gpa": 146.716, "mean_coordination": 12.314, "mean_bond_length_angstrom": 2.672, "formation_energy_ev_per_atom": -0.152, "bulk_modulus_gpa": 221.176, "shear_modulus_gpa": 52.797, "failures": [], "structure_from_the_learned_potential": {"cubic_cell_side_angstrom": 11.054, "positions_angstrom": {"Ni": [[10.442, 0.796, 8.77], [0.558, 3.622, 4.585], [4.018, 10.53, 2.386], [0.988, 1.325, 5.219], [9.153, 4.494, 3.239], [7.483, 1.263, 2.273], [10.438, 8.031, 9.587], [0.823, 7.127, 7.891], [9.372, 6.538, 4.592], [7.14, 5.283, 4.438], [5.994, 4.77, 10.719], [9.595, 6.762, 7.144], [4.099, 9.957, 9.974], [7.451, 3.006, 4.169], [4.655, 7.571, 6.658], [8.905, 8.208, 0.601], [8.141, 3.602, 10.718], [5.097, 9.844, 6.187], [10.001, 10.198, 10.46], [2.394, 7.311, 5.456], [5.795, 0.835, 7.154], [5.423, 6.922, 4.226], [7.4, 10.247, 6.31], [10.473, 2.388, 6.663], [5.466, 2.259, 4.99], [5.599, 6.023, 1.817], [7.649, 9.738, 10.36], [2.936, 2.708, 4.617], [8.858, 8.687, 5.446], [4.127, 7.711, 9.241], [1.53, 8.458, 3.265], [2.38, 4.207, 2.85], [5.995, 0.399, 9.666], [7.994, 0.388, 8.34], [7.619, 9.631, 2.207], [0.104, 10.572, 3.781], [1.596, 1.997, 9.445], [2.474, 0.259, 3.765], [5.14, 5.405, 5.906], [0.058, 4.273, 1.941], [9.909, 8.58, 3.111], [0.307, 9.48, 7.857], [5.399, 8.497, 2.365], [1.478, 6.306, 1.316], [0.289, 1.12, 0.25], [5.848, 2.235, 0.356], [4.866, 4.365, 3.693], [6.965, 4.111, 6.733], [7.985, 7.426, 9.389], [10.581, 4.645, 8.027], [4.278, 3.969, 1.245], [1.475, 4.809, 9.38], [9.981, 6.431, 1.954], [9.541, 2.535, 1.505], [2.769, 4.948, 5.214], [1.574, 10.462, 1.64], [7.978, 5.914, 0.51], [1.494, 0.481, 7.493], [8.595, 10.725, 4.148], [8.762, 2.79, 8.232], [0.595, 5.584, 6.142], [1.653, 9.985, 5.594], [6.706, 8.841, 4.469], [1.725, 7.491, 10.041]], "Ta": [[10.201, 10.993, 6.195], [6.176, 7.714, 0.017], [10.472, 3.064, 9.987], [5.594, 5.763, 8.487], [1.717, 3.118, 7.107], [4.419, 2.016, 2.707], [3.527, 0.675, 5.877], [8.272, 5.163, 8.751], [0.281, 8.468, 0.942], [0.63, 5.98, 3.714], [3.314, 8.647, 0.858], [1.093, 1.861, 2.572], [3.616, 6.007, 10.895], [5.871, 10.718, 0.921], [0.104, 8.171, 5.54], [9.719, 1.972, 3.989], [6.392, 2.741, 8.935], [3.237, 1.082, 0.355], [7.196, 7.023, 6.383], [7.823, 1.67, 6.164], [8.303, 1.153, 10.729], [7.009, 3.9, 1.931], [3.826, 3.604, 9.601], [1.458, 10.406, 9.903], [4.441, 3.332, 6.901], [3.437, 6.422, 2.965], [2.931, 5.855, 7.637], [8.906, 9.166, 8.004], [3.756, 0.979, 8.597], [6.01, 9.225, 8.406], [3.822, 8.995, 4.351], [9.264, 4.396, 5.8], [6.093, 0.046, 4.055], [2.851, 9.052, 7.6], [10.466, 5.873, 10.66], [9.762, 10.904, 1.819], [7.683, 7.146, 2.791], [1.808, 3.651, 0.469]]}}, "structure_relaxed_by_dft": {"cubic_cell_side_angstrom": 11.065, "positions_angstrom": {"Ni": [[10.444, 0.816, 8.814], [0.519, 3.641, 4.574], [3.98, 10.481, 2.368], [0.984, 1.35, 5.21], [9.234, 4.445, 3.294], [7.448, 1.242, 2.29], [10.511, 8.147, 9.671], [0.766, 7.118, 7.969], [9.406, 6.513, 4.588], [7.151, 5.296, 4.444], [6.049, 4.765, 10.697], [9.594, 6.726, 7.174], [4.116, 9.934, 9.969], [7.447, 3.026, 4.21], [4.669, 7.587, 6.638], [8.942, 8.256, 0.651], [8.226, 3.64, 10.771], [5.106, 9.887, 6.241], [10.026, 10.248, 10.534], [2.405, 7.313, 5.43], [5.807, 0.816, 7.215], [5.404, 6.9, 4.222], [7.414, 10.23, 6.325], [10.486, 2.335, 6.705], [5.46, 2.262, 4.97], [5.663, 5.999, 1.834], [7.689, 9.745, 10.374], [2.926, 2.706, 4.578], [8.828, 8.674, 5.381], [4.122, 7.711, 9.195], [1.567, 8.545, 3.338], [2.389, 4.232, 2.829], [6.006, 0.379, 9.682], [8.01, 0.36, 8.358], [7.599, 9.613, 2.249], [0.095, 10.6, 3.762], [1.57, 1.997, 9.434], [2.504, 0.29, 3.758], [5.1, 5.398, 5.873], [0.049, 4.24, 1.877], [9.923, 8.584, 3.118], [0.339, 9.487, 7.859], [5.388, 8.487, 2.361], [1.463, 6.222, 1.219], [0.284, 1.138, 0.256], [5.861, 2.23, 0.36], [4.904, 4.37, 3.661], [6.958, 4.103, 6.722], [8.053, 7.436, 9.427], [10.595, 4.618, 8.031], [4.339, 3.971, 1.216], [1.457, 4.837, 9.393], [9.975, 6.413, 1.946], [9.545, 2.496, 1.543], [2.745, 4.938, 5.202], [1.592, 10.507, 1.619], [8.003, 5.944, 0.527], [1.476, 0.498, 7.514], [8.542, 10.75, 4.144], [8.775, 2.819, 8.249], [0.579, 5.623, 6.14], [1.63, 10.015, 5.592], [6.631, 8.833, 4.511], [1.765, 7.506, 10.052]], "Ta": [[10.21, 10.966, 6.171], [6.194, 7.685, 0.005], [10.506, 3.098, 10.047], [5.567, 5.779, 8.448], [1.734, 3.138, 7.092], [4.374, 2.018, 2.666], [3.504, 0.683, 5.902], [8.254, 5.182, 8.74], [0.327, 8.437, 1.023], [0.659, 6.036, 3.666], [3.314, 8.642, 0.82], [1.06, 1.875, 2.566], [3.666, 6.028, 10.899], [5.862, 10.712, 0.938], [0.072, 8.172, 5.573], [9.702, 1.946, 4.055], [6.41, 2.758, 8.975], [3.25, 1.097, 0.321], [7.217, 7.009, 6.403], [7.794, 1.644, 6.202], [8.303, 1.184, 10.74], [7.076, 3.894, 1.928], [3.835, 3.665, 9.592], [1.443, 10.422, 9.923], [4.464, 3.321, 6.915], [3.456, 6.478, 2.87], [2.898, 5.892, 7.593], [8.953, 9.162, 7.999], [3.754, 0.997, 8.641], [6.045, 9.211, 8.418], [3.853, 9.009, 4.402], [9.279, 4.387, 5.846], [6.022, 0.044, 4.077], [2.846, 9.09, 7.567], [10.425, 5.93, 10.606], [9.736, 10.919, 1.818], [7.693, 7.153, 2.831], [1.875, 3.662, 0.468]]}}, "run_times": ["tight r²SCAN relaxation in our DFT code, 5 runs (98 to 102 atoms): 36 to 60 s each on 16 vCPUs (AMD EPYC, Intel Xeon).", "r²SCAN relaxations in our DFT code at a strain of each sign, 18 runs (98 to 102 atoms): 83 to 343 s each on 16 vCPUs (AMD EPYC, Intel Xeon)."]}